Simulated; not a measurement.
{"formula": "La4N2BrCl", "space_group": "P-6m2", "property": "Bader charges", "method": {"name": "r²SCAN, with Bader's analysis of the density", "program": "our DFT code", "known_error": "In our tests on over 100 crystals, our DFT code's and VASP's mean charges of an element differed by 0.01 e in the median, and by about 0.3 e at most, in perchlorates, where our DFT code's match a calculation with all the electrons."}, "notes": ["Sites are numbered by element in the order of the structure's list, and are given only where an element's atoms differ by 0.05 e or more.", "A Bader charge is not an oxidation state: in a salt it's usually smaller, and in an alloy it also counts how the atoms share the space.", "Our own script averages the atoms' charges, and gives any maximum of the density on a bond between two like atoms of a non-metal or metalloid to those atoms.", "Electrons between the atoms, as in an electride, count as an atom's unless the density has a maximum there."], "structure": {"cell": {"a": 3.775, "c": 14.726}, "sites": [["La", "2g", 0, 0, 0.3481], ["La", "2h", "1/3", "2/3", 0.1632], ["N", "2i", "2/3", "1/3", 0.2571], ["Br", "1a", 0, 0, 0], ["Cl", "1d", "1/3", "2/3", 0.5]], "relaxed_in": "r²SCAN", "starting_structure": "a calculated one from the Open Quantum Materials Database"}, "values": {"mean_charges_e": {"La": 1.37, "N": -1.87, "Br": -0.85, "Cl": -0.89}, "charges_of_unlike_sites_e": {"La1": 1.39, "La2": 1.34}, "mean_basin_volumes_Å3": {"La": 23.3, "N": 15.5, "Br": 30.6, "Cl": 26.8}}, "ground_state": {"method": "r²SCAN", "program": "our DFT code", "energy_above_hull_meV_per_atom": 0, "magnetic_order": "none"}, "run_times": {"this_property": ["Our DFT code, r²SCAN single point with Bader charges (8 atoms, 676 k-points): 11 s on 4 vCPUs (AMD EPYC)."]}}